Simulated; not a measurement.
{"formula": "Al2GeO5", "space_group": "Pnnm", "property": "Seebeck coefficient against doping and temperature", "of": {"carriers": "electrons"}, "method": {"name": "Boltzmann equation at a constant relaxation time, on r²SCAN's bands with spin–orbit coupling", "program": "The DFT code and BoltzTraP2 26.3.1", "known_error": "In our only tests with gaps over 1 eV in r²SCAN, on three oxides and TiCoSb, whose gaps reach 2.2 eV, it fell short of all 14 measured coefficients, typically by a third. Our checks add no k-points between the lines that a note describes, so a value can occasionally be off by several times what they show, above all where many bands cross near an edge, as in a supercell."}, "notes": ["Each mass is that of one parabolic band with as many electrons and the same conductivity or Seebeck coefficient.", "The values without an axis are for grains of all orientations side by side.", "While one sign of carrier conducts, the coefficient depends on how the relaxation time changes with energy, and not on its length. The second set of values has scattering in proportion to the density of states, which in doped crystals missed measurements by more, nearly always falling short, and sometimes had the wrong sign.", "The highest power factor is sought among the dopings of 10¹⁷ to 10²¹ per cm³ that give the coefficient the carriers' own sign, and leave the Fermi level within 0.5 eV of the gap.", "Doping only moves the Fermi level in the static crystal's bands, which is crude at 10²¹ per cm³. Phonon drag and polarons are left out, and whether the crystal can be so doped or so heated isn't calculated.", "The remaining notes are on the crystal's structure and ground state.", "The gap in r²SCAN is typically 20 to 30% too narrow, by our tests."], "caution": "The crystal's structure or ground state is in some doubt; see the notes after the results.", "values": {"net_doping_per_cm3": [1e+18, 1e+19, 1e+20, 1e+21], "seebeck_coefficient_microvolt_per_K": {"300 K": [-382, -194, -59, null], "600 K": [-473, -278, -110, null], "900 K": [-526, -330, -150, null]}, "seebeck_coefficient_with_scattering_by_density_of_states_microvolt_per_K": {"300 K": [-337, -154, -37, null], "600 K": [-425, -232, -74, null], "900 K": [-476, -281, -107, null]}, "seebeck_coefficient_by_axis_microvolt_per_K": {"a": {"300 K": [-382, -194, -59, null], "600 K": [-473, -278, -109, null], "900 K": [-526, -330, -150, null]}, "b": {"300 K": [-382, -194, null, null], "600 K": [-473, null, -110, null], "900 K": [-526, -330, -150, null]}, "c": {"300 K": [null, null, null, null], "600 K": [null, null, -110, null], "900 K": [null, null, -150, null]}}, "conductivity_over_relaxation_time_1e18_per_ohm_m_s": {"300 K": [null, null, 6.2, null], "600 K": [null, 0.63, 6.1, null], "900 K": [0.062, 0.62, 6.0, null]}, "conductivity_over_relaxation_time_by_axis_1e18_per_ohm_m_s": {"a": {"300 K": [0.067, 0.66, 6.3, null], "600 K": [0.065, 0.65, 6.2, null], "900 K": [0.063, 0.63, 6.1, null]}, "b": {"300 K": [0.065, 0.64, 6.1, null], "600 K": [0.063, null, 6.0, null], "900 K": [0.061, 0.61, 5.9, null]}, "c": {"300 K": [null, null, null, null], "600 K": [null, null, 6.1, null], "900 K": [null, null, 5.9, null]}}, "fermi_level_above_the_conduction_band_bottom_eV": {"300 K": [-0.05, 0.02, 0.18, null], "600 K": [-0.15, -0.03, 0.16, null], "900 K": [-0.28, -0.1, 0.14, null]}, "conductivity_mass_in_electron_masses": {"300 K": [null, null, 0.46, null], "600 K": [null, 0.44, 0.46, null], "900 K": [0.46, 0.46, 0.47, null]}, "seebeck_mass_in_electron_masses": {"300 K": [0.42, 0.42, 0.43, null], "600 K": [0.43, 0.43, 0.43, null], "900 K": [0.43, 0.43, 0.44, null]}, "highest_power_factor_over_relaxation_time_1e10_W_per_m_K2_s": {"300 K": null, "600 K": null, "900 K": 13}, "doping_at_that_power_factor_per_cm3": {"300 K": null, "600 K": null, "900 K": 1e+20}, "seebeck_coefficient_at_that_power_factor_microvolt_per_K": {"300 K": null, "600 K": null, "900 K": -134}, "gap_of_these_bands_eV": 4.52}, "structure": {"cell": {"a": 7.933, "b": 8.049, "c": 5.664}, "sites": [["Al", "4e", 0, 0, 0.2431], ["Al", "4g", 0.1287, 0.3621, 0], ["Ge", "4g", 0.2461, 0.7531, 0], ["O", "4g", 0.0717, 0.1387, 0], ["O", "4g", 0.0973, 0.5969, 0], ["O", "4g", 0.4328, 0.6359, 0], ["O", "8h", 0.2281, 0.8775, 0.2511]], "relaxed_in": "r²SCAN", "starting_structure": "a calculated one from the Alexandria database"}, "ground_state": {"method": "r²SCAN", "program": "dft", "energy_above_hull_meV_per_atom": 22, "magnetic_order": "none"}, "notes_on_the_results": {"notes": ["The bands have a gap of 4.52 eV, against a gap of 4.52 eV without spin–orbit coupling.", "Within 0.3 eV of their bottom, the conduction bands have minima at Γ (one valley).", "The sums count the calculated bands' states within 1.2 eV of the band edges, with BoltzTraP2's limit on the Fermi function's argument (fd._FD_XMAX) set to 60. For the second set, our script finds the mean squared velocity at each energy in bins of 0.005 meV, on up to eight randomly shifted k-meshes.", "BoltzTraP2 interpolated the bands from 372 k-points that symmetry leaves distinct, and misses further points near the edges by about 1 meV. The crystal's lattice planes lie up to 8.0 Å apart, so each k-point near a band edge was put on a line of 12 across the zone, at right angles to those planes. As a check, the sums were repeated with lines of half as many, and with a Fourier series that is smoother from one line to the next, each time with other random shifts. That changes the given tables of Seebeck coefficients and conductivities by 5% or less, with a coefficient's size taken as at least 86 μV/K and at most 500. Any that it changes by over 5%, or doesn't give, is null, as is an axis's coefficient wherever its conductivity is. So is any mass or power factor that rests on one, or itself changes by over 10%, or whose best doping isn't settled.", "A Seebeck coefficient is also null where the Fermi level would lie over 0.5 eV beyond the gap, which wasn't calculated.", "The remaining notes are on the crystal's structure and ground state.", "The crystal lies 22 meV per atom above another structure of this formula, one built by analogy with a form of Al₂SiO₅, in space group P-1."]}, "run_times": {"this_property": ["r²SCAN+SOC single point with band energies, 5 runs (32 atoms, 24 k-points): from 30 s (bands at 25 k-points) to 2.2 min (bands at 138 k-points) on 16 vCPUs, summing to 5.5 min.", "BoltzTraP2, band interpolation and Boltzmann transport, 3 runs (32 atoms, 16 bands): from 15 s (239 irreducible k-points) to 16 s (372 irreducible k-points) on 4 vCPUs (AMD EPYC), summing to 46 s.", "BoltzTraP2, band interpolation and search for valleys (32 atoms, 16 bands, 102 irreducible k-points): 2 s on 4 vCPUs (AMD EPYC).", "Together these used 90 vCPU-minutes."]}}